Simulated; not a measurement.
{"formula": "ZnNiTiO4", "space_group": "Imma", "property": "effective masses", "method": {"name": "r²SCAN+U without spin–orbit coupling or phonons, as the bare bands' conductivity masses, averaged over each edge's carriers at 300 K", "program": "The DFT code and BoltzTraP2 26.3.1", "known_error": "We have no test on magnets, whose masses depend strongly on the functional and the U."}, "notes": ["A carrier's mass is the harmonic mean over directions.", "The distance to the next band is the least at one k-point, among the states within 0.1 eV of the edge.", "The moments are held in their order, which a real crystal may have lost at 300 K. Another order, even of nearly the same energy, can halve or double a heavy mass.", "These masses can depend strongly on the U, and with the same U two codes differed by a quarter in one of our tests. Real carriers in such a crystal may hop as small polarons, which are left out.", "The remaining notes are on the crystal's structure and ground state.", "In our tests on oxides of divalent Mn or Ni, the gap in r²SCAN with a U was mostly too narrow, by up to 1.8 eV.", "r²SCAN+U can choose the wrong magnetic order, or give one to a crystal that really has none."], "structure": {"cell": {"a": 5.895, "b": 5.98, "c": 8.424}, "sites": [["Zn", "4e", 0, 0.25, 0.6353], ["Ni", "4c", 0.25, 0.25, 0.25], ["Ti", "4a", 0, 0, 0], ["O", "8h", 0, 0.0142, 0.2296], ["O", "8i", 0.224, 0.25, 0.0005]], "relaxed_in": "r²SCAN+U (U = 2.4 eV on Ni and 1.4 eV on Ti)", "starting_structure": "a calculated one from the Alexandria database"}, "values": {"electron_mass_mₑ": 1.3, "electron_masses_by_direction_mₑ": {"along a": 0.97, "along b": 1.1, "along c": 2.5}, "electron_density_of_states_mass_mₑ": 1.3, "effective_density_of_conduction_states_at_300_K_per_cm3": 3.6e+19, "distance_to_the_next_conduction_band_of_its_spin_eV": 0.05, "hole_mass_mₑ": 2.7, "hole_masses_by_direction_mₑ": {"along a": 0.96, "along c": 21, "along b": 44}, "hole_density_of_states_mass_mₑ": 4.9, "effective_density_of_valence_states_at_300_K_per_cm3": 2.7e+20, "distance_to_the_next_valence_band_of_its_spin_eV": 0.05}, "ground_state": {"method": "r²SCAN+U", "program": "dft", "energy_above_hull_meV_per_atom": 18, "magnetic_order": "antiferromagnetic"}, "notes_on_the_results": {"notes": ["The magnetic cell is twice as large as the crystal's primitive cell. That folds the bands, so the next band can be the same one, brought from another wavevector.", "The remaining notes are on the crystal's structure and ground state.", "The crystal lies 18 meV per atom above another structure of this formula, one built by analogy with a form of ZnNiGeO₄, in space group P4_122."]}, "run_times": {"this_property": ["r²SCAN+U single point with band energies, 5 runs (28 atoms, 150 k-points, spin-polarised): from 28 s (bands at 45 k-points) to 1.8 min (bands at 320 k-points) on 16 vCPUs (AMD EPYC), summing to 6.3 min.", "BoltzTraP2, band interpolation and Boltzmann transport (28 atoms, 12 bands, 428 irreducible k-points): 6 s on 4 vCPUs (AMD EPYC).", "Together these used 1.7 vCPU-hours."]}}